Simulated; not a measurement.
{"formula": "YRu2RhB", "space_group": "P4/mmm", "property": "orbital make-up of the electronic states", "method": {"name": "r²SCAN, with Löwdin's projections of the states", "program": "our DFT code", "known_error": "In our tests on 61 crystals, our DFT code and VASP agreed within 0.05 eV on a centre and 1 point on a share nine times in ten, but another choice of orbitals often changes a share by 10 to 60% of itself, and typically moves a centre by 0.1 eV, or by 0.3 for an early metal's d and 0.7 for a metal's p."}, "notes": ["Our DFT code projects the states on free atoms' orbitals, made orthogonal by Löwdin's method, and our own script averages over energy, so counts and shares are approximate.", "A shell's centre is the mean energy of the middle 80% of its filled states, over all its element's atoms, and its marks are the means around their 10% and 90% points. Its count includes its share of the bonds, so a formally empty shell has one too.", "Energies are from the Fermi level, and states are counted down to −12 eV, or −17 for Y 4d and B 2p. A shell may have gaps between its marks, so its centre is a mean and needn't be a level. Weight in a distant band can pull a mark far out, and the centre too.", "Densities of states are of both spins, and are converged to about 5%, except beside narrow peaks and in dips. Those at the Fermi level are averaged over about 0.1 eV, so beside a steep edge they take in its tail.", "The rest of the states lies in shells that aren't named, such as most elements' outer s, or in no orbital, as between the atoms. Most metals' empty p shells aren't projected on, so their neighbours' counts and shares take in part of that weight.", "The d shell of Y is wide enough to take in part of the neighbours' states, so its weight in the filled states and at the Fermi level can be too high."], "structure": {"cell": {"a": 4.184, "c": 4.16}, "sites": [["Y", "1a", 0, 0, 0], ["Ru", "2e", 0, 0.5, 0.5], ["Rh", "1c", 0.5, 0.5, 0], ["B", "1d", 0.5, 0.5, 0.5]], "relaxed_in": "r²SCAN", "starting_structure": "a calculated one from the Alexandria database"}, "values": {"filled_shells": {"Y 4d": {"electrons_per_atom": 2.0, "centre_eV": -2.13, "lower_mark_eV": -4.4, "upper_mark_eV": -0.4}, "Ru 4d": {"electrons_per_atom": 7.3, "centre_eV": -2.01, "lower_mark_eV": -4.6, "upper_mark_eV": -0.4}, "Rh 4d": {"electrons_per_atom": 8.2, "centre_eV": -2.6, "lower_mark_eV": -4.8, "upper_mark_eV": -0.8}, "B 2p": {"electrons_per_atom": 2.4, "centre_eV": -3.95, "lower_mark_eV": -5.7, "upper_mark_eV": -0.9}}, "states_at_the_fermi_level_per_eV_per_atom": 0.56, "mean_states_per_eV_per_atom_in_ranges_from_the_fermi_level": {"−1.5 to 0 eV": 1.22, "−0.3 to 0 eV": 0.91, "0 to 0.3 eV": 0.44, "0 to 1.5 eV": 0.4}, "shares_at_the_fermi_level_percent": {"Ru 4d": 55, "Rh 4d": 15, "Y 4d": 11, "B 2p": 7, "the rest": 13}, "states_at_the_fermi_level_per_eV_per_atom_of_its_element": {"Y 4d": 0.31, "Ru 4d": 0.76, "Rh 4d": 0.4, "B 2p": 0.19}}, "ground_state": {"method": "r²SCAN", "program": "our DFT code", "energy_above_hull_meV_per_atom": 73, "magnetic_order": "none"}, "notes_on_the_results": {"notes": ["Within 1.5 eV of the Fermi level the density of states, per eV and atom and averaged over about 0.1 eV, is highest (1.59) at −0.55 eV. Within 1.5 eV of the Fermi level it is lowest (0.040) at the upper end of that range."]}, "run_times": {"this_property": ["Our DFT code, r²SCAN single point with density of states (5 atoms, 9×9×9 k-mesh, 16×16×16 k-mesh for the density of states): 56 s on 4 vCPUs (Intel Xeon)."]}}